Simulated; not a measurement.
{"formula": "Sc5Sb2As2", "space_group": "Cmce", "property": "orbital make-up of the electronic states", "method": {"name": "r²SCAN, with Löwdin's projections of the states", "program": "our DFT code", "known_error": "In our tests on 61 crystals, our DFT code and VASP agreed within 0.05 eV on a centre and 1 point on a share nine times in ten, but another choice of orbitals often changes a share by 10 to 60% of itself, and typically moves a centre by 0.1 eV, or by 0.3 for an early metal's d and 0.7 for a metal's p."}, "notes": ["Our DFT code projects the states on free atoms' orbitals, made orthogonal by Löwdin's method, and our own script averages over energy, so counts and shares are approximate.", "A shell's centre is the mean energy of the middle 80% of its filled states, over all its element's atoms, and its marks are the means around their 10% and 90% points. Its count includes its share of the bonds, so a formally empty shell has one too.", "Energies are from the Fermi level, and states are counted down to −17 eV. A shell may have gaps between its marks, so its centre is a mean and needn't be a level. Weight in a distant band can pull a mark far out, and the centre too.", "Densities of states are of both spins, and are converged to about 5%, except beside narrow peaks and in dips. Those at the Fermi level are averaged over about 0.1 eV, so beside a steep edge they take in its tail.", "The rest of the states lies in shells that aren't named, such as most elements' outer s, or in no orbital, as between the atoms. Most metals' empty p shells aren't projected on, so their neighbours' counts and shares take in part of that weight.", "The d shell of Sc is wide enough to take in part of the neighbours' states, so its weight in the filled states and at the Fermi level can be too high.", "These states are calculated without spin–orbit coupling, which would split Sb 5p."], "caution": "The crystal's structure or ground state is in some doubt; see the notes after the results.", "structure": {"cell": {"a": 14.094, "b": 7.484, "c": 7.484}, "sites": [["Sc", "4a", 0, 0, 0], ["Sc", "16g", 0.1255, 0.154, 0.3425], ["Sb", "8d", 0.2033, 0, 0], ["As", "8f", 0, 0.1486, 0.6454]], "relaxed_in": "r²SCAN", "starting_structure": "a calculated one from the Alexandria database"}, "values": {"filled_shells": {"Sc 3d": {"electrons_per_atom": 1.9, "centre_eV": -2.33, "lower_mark_eV": -6.7, "upper_mark_eV": -0.2}, "Sb 5s": {"electrons_per_atom": 1.6, "centre_eV": -9.92, "lower_mark_eV": -10.5, "upper_mark_eV": -8.3}, "Sb 5p": {"electrons_per_atom": 4.0, "centre_eV": -3.06, "lower_mark_eV": -4.8, "upper_mark_eV": -1.6}, "As 4s": {"electrons_per_atom": 1.6, "centre_eV": -11.73, "lower_mark_eV": -12.5, "upper_mark_eV": -9.9}, "As 4p": {"electrons_per_atom": 4.0, "centre_eV": -3.75, "lower_mark_eV": -5.3, "upper_mark_eV": -2.1}}, "states_at_the_fermi_level_per_eV_per_atom": 0.58, "mean_states_per_eV_per_atom_in_ranges_from_the_fermi_level": {"−1.5 to 0 eV": 0.31, "−0.3 to 0 eV": 0.54, "0 to 0.3 eV": 0.69, "0 to 1.5 eV": 0.85}, "shares_at_the_fermi_level_percent": {"Sc 3d": 86, "As 4p": 3, "Sb 5p": 2, "the rest": 8}, "states_at_the_fermi_level_per_eV_per_atom_of_its_element": {"Sc 3d": 0.9, "Sb 5s": 0.006, "Sb 5p": 0.063, "As 4s": 0.006, "As 4p": 0.069}}, "ground_state": {"method": "r²SCAN", "program": "our DFT code", "energy_above_hull_meV_per_atom": 60, "magnetic_order": "ferromagnetic"}, "notes_on_the_results": {"notes": ["Within 1.5 eV of the Fermi level the density of states, per eV and atom and averaged over about 0.1 eV, is highest (1.13) at the upper end of that range. Within 1.5 eV of the Fermi level it is lowest (0.040) at −0.85 eV.", "The remaining notes are on the crystal's structure and ground state.", "DFT often gives a metal weak moments that the real one lacks, so this one's may not be real."]}, "run_times": {"this_property": ["Our DFT code, r²SCAN single point with density of states (18 atoms, 180 k-points, 900-point k-mesh for the density of states, spin-polarised): 2.1 min on 16 vCPUs (Intel Xeon)."]}}